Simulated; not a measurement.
{"formula": "SrSnF4", "space_group": "P4/nmm", "property": "Seebeck coefficient against doping and temperature", "of": {"carriers": "holes"}, "method": {"name": "Boltzmann equation at a constant relaxation time, on HSE06's bands with spin–orbit coupling, as our own script fitted them to its levels and r²SCAN's", "program": "The DFT code and BoltzTraP2 26.3.1", "known_error": "In our only tests with gaps over 1 eV in r²SCAN, on three oxides and TiCoSb, whose gaps reach 2.2 eV, it fell short of all 14 measured coefficients, typically by a third. Our checks add no k-points between the lines that a note describes, so a value can occasionally be off by several times what they show, above all where many bands cross near an edge, as in a supercell."}, "notes": ["Each mass is that of one parabolic band with as many holes and the same conductivity or Seebeck coefficient.", "While one sign of carrier conducts, the coefficient depends on how the relaxation time changes with energy, and not on its length. The second set of values has scattering in proportion to the density of states, which in doped crystals missed measurements by more, nearly always falling short, and sometimes had the wrong sign.", "Doping only moves the Fermi level in the static crystal's bands, which is crude at 10²¹ per cm³. Phonon drag and polarons are left out, and whether the crystal can be so doped or so heated isn't calculated.", "The remaining notes are on the crystal's structure and ground state.", "The gap of a halide in r²SCAN+rVV10 is typically 25 to 35% too narrow, by our tests."], "caution": "Some of these results are doubtful; see the notes after them.", "values": {"net_doping_per_cm3": [1e+18, 1e+19, 1e+20, 1e+21], "seebeck_coefficient_microvolt_per_K": {"300 K": [740, 542, 344, 150], "600 K": [796, 597, 399, 200], "900 K": [822, 624, 425, 226]}, "seebeck_coefficient_with_scattering_by_density_of_states_microvolt_per_K": {"300 K": [729, 531, 334, 151], "600 K": [815, 617, 419, 226], "900 K": [856, 658, 460, 263]}, "seebeck_coefficient_by_axis_microvolt_per_K": {"a": {"300 K": [740, 542, 344, 150], "600 K": [796, 598, 399, 201], "900 K": [823, 625, 426, 227]}, "c": {"300 K": [752, 554, 357, 162], "600 K": [778, 579, 380, 172], "900 K": [779, 580, 381, 172]}}, "conductivity_over_relaxation_time_1e18_per_ohm_m_s": {"300 K": [0.011, 0.11, 1.1, 10], "600 K": [0.0094, 0.094, 0.93, 9.0], "900 K": [0.0088, 0.088, 0.88, 8.6]}, "conductivity_over_relaxation_time_by_axis_1e18_per_ohm_m_s": {"a": {"300 K": [0.015, 0.15, 1.5, 15], "600 K": [0.014, 0.14, 1.4, 13], "900 K": [0.013, 0.13, 1.3, 13]}, "c": {"300 K": [0.00089, 0.0089, 0.088, 0.9], "600 K": [0.00078, 0.0078, 0.078, 0.75], "900 K": [0.00063, 0.0063, 0.063, 0.58]}}, "fermi_level_below_the_valence_band_top_eV": {"300 K": [-0.17, -0.11, -0.05, 0.03], "600 K": [-0.38, -0.26, -0.14, 0.0], "900 K": [-0.6, -0.42, -0.24, -0.05]}, "conductivity_mass_in_electron_masses": {"300 K": [2.7, 2.7, 2.7, 2.8], "600 K": [3.0, 3.0, 3.0, 3.1], "900 K": [3.2, 3.2, 3.2, 3.3]}, "seebeck_mass_in_electron_masses": {"300 K": [6.8, 6.8, 6.7, 6.1], "600 K": [5.2, 5.2, 5.2, 4.8], "900 K": [4.3, 4.3, 4.2, 4.0]}, "highest_power_factor_over_relaxation_time_1e10_W_per_m_K2_s": {"300 K": 23, "600 K": 36, "900 K": 44}, "doping_at_that_power_factor_per_cm3": {"300 K": 8e+20, "600 K": 1e+21, "900 K": 1e+21}, "seebeck_coefficient_at_that_power_factor_microvolt_per_K": {"300 K": 172, "600 K": 200, "900 K": 226}, "gap_of_these_bands_eV": 4.27}, "structure": {"origin_choice": 2, "cell": {"a": 4.232, "c": 10.268}, "sites": [["Sr", "2c", 0.25, 0.25, 0.1224], ["Sn", "2c", 0.25, 0.25, 0.628], ["F", "2a", 0.75, 0.25, 0], ["F", "2c", 0.25, 0.25, 0.8291], ["F", "4f", 0.75, 0.25, 0.303]], "relaxed_in": "r²SCAN+rVV10", "starting_structure": "a calculated one from the Materials Cloud three-dimensional crystals database, as copied in the data set Massive Atomic Diversity"}, "ground_state": {"method": "r²SCAN+rVV10", "program": "dft", "energy_above_hull_meV_per_atom": 15, "magnetic_order": "none"}, "notes_on_the_results": {"notes": ["The bands are r²SCAN's, corrected by a fit to HSE06's own levels at 47 k-points. Near the edges the fit misses a point that is left out of it by about 1 meV, on average.", "The bands have a gap of 4.27 eV, against a gap of 3.71 eV in r²SCAN with spin–orbit coupling.", "Within 0.3 eV of their top, the valence bands have maxima at a point near k = (0.21, 0.21, 0) (4 valleys) and at M (one valley, 0.26 eV lower). Here k is in the reciprocal axes of the conventional cell. Valleys with a barrier of under 15 meV between them count as one. Where two bands cross, the interpolation can make the crossing look like a valley.", "The sums count the calculated bands' states within 1.2 eV of the band edges, with BoltzTraP2's limit on the Fermi function's argument (fd._FD_XMAX) set to 60. For the second set, our script finds the mean squared velocity at each energy in bins of 0.005 meV, on up to eight randomly shifted k-meshes.", "BoltzTraP2 interpolated the bands from 666 k-points that symmetry leaves distinct, and misses further points near the edges by about 1 meV. The crystal's lattice planes lie up to 10.3 Å apart, so each k-point near a band edge was put on a line of 16 across the zone, at right angles to those planes. As a check, the sums were repeated with lines of half as many, and with a Fourier series that is smoother from one line to the next, each time with other random shifts. That changes the given tables of Seebeck coefficients and conductivities by 3% or less, with a coefficient's size taken as at least 86 μV/K and at most 500.", "The values without an axis are for grains of all orientations side by side. It can conduct under 5% as well along c as it does at best, so the coefficient there is of little use.", "The highest power factor is sought among the dopings of 10¹⁷ to 10²¹ per cm³ that give the coefficient the carriers' own sign, and leave the Fermi level within 0.5 eV of the gap. At 600 and 900 K it is still rising at one of those limits.", "The remaining notes are on the crystal's structure and ground state.", "Learned potentials relaxed some other structures of this formula and put them higher, and DFT didn't calculate them, so one may still be lower."]}, "run_times": {"this_property": ["r²SCAN single point, 2 runs (12 atoms): 9 s (64 k-points) and 14 s (196 k-points) on 4 vCPUs (AMD EPYC).", "r²SCAN single point with band energies, 4 runs (12 atoms, 64 k-points): from 7 s (bands at 21 k-points) to 15 s (bands at 60 k-points) on 4 vCPUs (AMD EPYC), summing to 40 s.", "r²SCAN+SOC single point with band energies, 7 runs (12 atoms, 64 k-points): from 13 s (bands at 30 k-points) to 66 s (bands at 113 k-points) on 16 vCPUs, summing to 5.3 min.", "r²SCAN+SOC single point with band energies, 2 runs (12 atoms, 64 k-points): 23 s (bands at 4 k-points) and 26 s (bands at 6 k-points) on 4 vCPUs (AMD EPYC).", "Gaussian-process model of a hybrid's correction to the bands, 3 runs: 1 to 2 s each on 4 vCPUs (Intel Xeon), summing to 4 s.", "HSE06+SOC single point with band energies, 2 runs (12 atoms, 18 k-points, light settings): 99 s (bands at 18 k-points) and 2.2 min (bands at 23 k-points) on 16 vCPUs (AMD EPYC).", "BoltzTraP2, band interpolation and Boltzmann transport, 3 runs (12 atoms, 4 bands): from 8 s (666 irreducible k-points) to 10 s (360 irreducible k-points) on 4 vCPUs (AMD EPYC), summing to 27 s.", "BoltzTraP2, band interpolation and search for valleys (12 atoms, 4 bands, 219 irreducible k-points): 3 s on 4 vCPUs (AMD EPYC).", "Together these used 2.6 vCPU-hours."]}}